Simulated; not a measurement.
{"material": "amorphous SiO₂/largely crystalline HfO₂ with an oxide layer of 75% Mo and 25% La", "family": "dipole layers between amorphous silica and largely crystalline hafnia", "design": {"dopant": "Mo", "codopant": "La", "share": 25}, "added_cations_1e14_per_cm2": {"La": 1.81, "Mo": 5.44}, "method": "Learned potentials made this structure. NEP89 quenched the two films, and PET-MAD relaxed them, and then, with every mass set to 25 u, melted the middle of the stack at 5000 K, held it at 3200 K for 4.5 ps, cooled it to 1400 K in 9 ps and then to 100 K, and relaxed it. r²SCAN at 500 eV (PAW, Γ point, dipole correction) then relaxed it for up to 12 steps, towards 0.12 eV/Å. Atoms tagged 0 stayed where the potentials put them, and those tagged 2 moved as one body. The undoped stacks' and crystalline oxides' values were calculated beforehand in the DFT code, with the same PAW files. A threshold shift is the vacuum step of a blank, which is the same stack with a layer of HfO₂, less this stack's.", "check_against_measurements": "This method missed its check: for six elements, differences between mean shifts were 0.32 V off, where 0.25 was allowed and predicting no change gives 0.44. That supports a large change's direction, and not its size. The other quantities are unchecked. No measured shift was compared for Mo.", "limits": "There is no silicon channel, gate metal or fixed charge, and the layer was put at the interface by hand. The potentials have no explicit long-range electrostatics. PET-MAD's energies favour large dipoles more than r²SCAN's do, so it probably exaggerates differences between layers. The slab's free faces can set its gap. The melt's height is fixed by an assumed volume for each oxide, which the added thickness mostly repeats.", "note": "This is one small glass. Its step scatters from glass to glass by 0.6 to 1.2 V, depending on the layer, so only the mean of many is a prediction. A state's shares are as the DFT code divides it among the atoms, and another division would give other shares.", "zero_of_the_shifts": "The blank only adds HfO₂ to HfO₂, which should shift nothing, yet its vacuum step lies 0.26 ± 0.05 V from that of the stack with no layer, for an unknown cause. So the zero of these shifts is unsure by about that much, and those from the blank were mostly more negative than the measured ones.", "threshold_shift_of_all_cells_V": {"mean": -0.326, "standard_error": 0.084, "cells": 125, "mean_from_the_stack_with_no_layer": -0.053}, "r2SCAN": {"vacuum_step_hafnia_less_silica_eV": -0.365, "slab_gap_eV": 0.989, "highest_filled_state_shares": {"O": 0.95, "Si": 0.0, "Hf": 0.05, "La": 0.0, "Mo": 0.0}, "lowest_empty_state_shares": {"O": 0.36, "Si": 0.01, "Hf": 0.02, "La": 0.0, "Mo": 0.61}, "threshold_shift_V": -1.558, "largest_force_left_eV_per_angstrom": 0.175, "dopants": {"La": {"effective_coordination_number": 7.05, "oxygen_bond_angstrom": 2.48, "share_of_its_oxygens_on_Si": 0.0, "share_of_its_oxygens_on_Hf": 0.71}, "Mo": {"effective_coordination_number": 3.89, "oxygen_bond_angstrom": 1.78, "share_of_its_oxygens_on_Si": 0.22, "share_of_its_oxygens_on_Hf": 0.3}}, "Si_O_Si_bridges": 45, "oxygens_on_one_Si": 6, "O_O_bonds": 0}, "structure_from_the_learned_potentials": {"cell_angstrom": [10.5, 10.5, 30.0], "elements": "O O O O O Si O Si O O O O Si O Si O Si O Si O O O O Si O Si Si Si O Si O O O Si O Si Si O Si Si O O Si O O Si O Si O O O O O O O Si Si O O O O Si O O O O O O Si O O Si O O O O Hf O Hf Hf Hf Hf O O O O O O O Hf O O O O O O Hf O Hf Hf O O O O O O Hf O O O O Hf O Hf O O O Hf O Hf O O O O Hf O O O O O Hf Hf Hf O O Hf Hf O O Hf O Hf Hf Hf O La Mo O Mo O O O O O O O O Mo La O O O O O O O O Mo O O O Mo Mo", "tags": "11101000101010011001111111101001000111111101001000110011101000000100001011211122222121222121112122121111212211212121222222112212221211111211211211111111111111111111111111111", "positions_angstrom": [[4.093, 1.899, 10.004], [0.436, 8.27, 14.789], [5.967, 5.403, 11.243], [7.817, 4.798, 7.82], [0.237, 4.223, 12.03], [1.522, 1.25, 6.069], [5.402, 3.393, 7.563], [4.64, 0.647, 6.2], [7.16, 9.485, 11.603], [2.52, 8.545, 5.249], [4.038, 4.713, 9.587], [1.077, 5.396, 6.549], [4.261, 0.506, 9.182], [9.558, 6.74, 7.781], [8.636, 4.002, 6.663], [9.485, 0.979, 9.112], [2.594, 7.58, 11.43], [3.071, 0.876, 5.955], [10.462, 2.067, 8.422], [2.456, 7.822, 9.827], [3.043, 9.029, 12.102], [7.811, 6.589, 9.979], [8.002, 9.521, 13.968], [9.619, 4.727, 13.11], [8.886, 2.874, 10.838], [0.122, 7.541, 13.387], [8.571, 9.587, 12.424], [1.106, 8.886, 5.966], [10.036, 6.092, 13.835], [4.436, 5.568, 5.568], [0.708, 10.421, 5.506], [0.671, 2.901, 9.65], [4.964, 9.688, 5.566], [10.241, 6.297, 6.361], [1.336, 2.779, 5.463], [6.21, 0.155, 11.063], [4.428, 5.054, 11.108], [7.138, 1.122, 10.17], [4.207, 2.118, 11.615], [8.698, 1.325, 10.486], [3.598, 6.33, 11.645], [9.759, 5.058, 9.645], [2.011, 4.146, 6.096], [0.49, 0.373, 19.314], [1.316, 8.785, 7.593], [4.153, 4.334, 8.047], [2.889, 1.504, 12.351], [5.995, 3.208, 6.038], [0.04, 7.7, 5.583], [4.352, 5.691, 7.188], [0.862, 10.494, 13.392], [7.374, 4.139, 16.229], [7.597, 3.036, 5.932], [9.241, 5.176, 5.694], [2.841, 10.285, 9.034], [10.182, 3.816, 10.553], [7.35, 6.148, 11.513], [9.753, 3.099, 7.404], [7.146, 7.262, 12.701], [5.626, 4.54, 5.173], [3.855, 8.33, 7.488], [4.02, 8.399, 5.858], [4.667, 7.1, 5.122], [5.421, 1.825, 5.434], [1.115, 1.322, 7.614], [5.116, 9.978, 10.108], [2.792, 3.655, 7.449], [5.012, 0.698, 7.784], [2.661, 8.774, 8.51], [3.067, 4.83, 5.054], [4.22, 3.683, 11.966], [8.626, 5.834, 8.749], [9.273, 8.331, 21.08], [3.836, 0.3, 19.338], [2.221, 2.081, 24.945], [2.442, 3.077, 15.09], [3.94, 9.39, 20.784], [5.717, 5.628, 21.331], [7.471, 8.478, 24.518], [2.219, 5.892, 23.423], [0.47, 8.479, 24.521], [0.471, 3.228, 24.52], [7.471, 7.005, 23.13], [7.466, 8.056, 19.287], [0.47, 9.73, 22.936], [3.719, 6.713, 16.388], [0.471, 1.757, 23.13], [5.721, 7.333, 24.944], [0.471, 4.48, 22.938], [7.558, 0.123, 17.006], [9.218, 9.772, 24.892], [6.143, 6.476, 17.544], [0.479, 2.855, 19.274], [9.346, 3.577, 14.273], [9.219, 2.081, 24.944], [7.344, 1.527, 15.212], [3.971, 8.478, 24.521], [7.469, 1.756, 23.13], [5.594, 1.707, 19.527], [5.72, 5.892, 23.422], [1.991, 4.434, 17.407], [2.192, 0.359, 21.294], [4.208, 5.566, 19.252], [6.023, 6.475, 14.828], [2.22, 7.332, 24.946], [9.977, 6.722, 16.782], [5.719, 0.643, 23.42], [9.22, 7.331, 24.946], [5.836, 0.382, 21.077], [2.17, 8.384, 20.632], [3.968, 4.478, 22.939], [0.472, 9.484, 20.746], [7.47, 9.729, 22.934], [9.13, 6.816, 19.687], [3.968, 9.728, 22.937], [3.931, 2.863, 19.168], [2.218, 9.773, 24.894], [2.219, 0.643, 23.421], [0.47, 7.006, 23.131], [9.22, 0.643, 23.419], [5.72, 2.082, 24.945], [5.719, 4.524, 24.896], [5.773, 0.849, 17.561], [9.232, 3.11, 21.068], [7.47, 3.228, 24.521], [3.97, 1.756, 23.131], [1.848, 8.598, 17.086], [3.97, 7.004, 23.134], [7.468, 4.479, 22.937], [2.217, 4.523, 24.897], [7.44, 4.134, 20.861], [9.22, 5.892, 23.422], [7.516, 9.473, 20.768], [0.231, 5.607, 19.328], [9.171, 0.404, 21.234], [2.156, 1.657, 19.636], [3.934, 4.291, 20.805], [9.22, 4.521, 24.894], [4.311, 8.253, 18.974], [9.303, 1.703, 19.595], [5.721, 9.774, 24.894], [0.492, 4.286, 20.82], [5.8, 6.862, 19.687], [3.97, 3.227, 24.522], [10.468, 8.243, 18.79], [3.953, 9.817, 17.171], [2.524, 10.426, 13.222], [6.477, 9.05, 15.992], [5.179, 5.814, 16.301], [9.211, 5.628, 21.356], [5.443, 1.158, 12.125], [9.621, 8.372, 12.376], [8.309, 5.05, 12.22], [8.983, 1.947, 17.147], [7.423, 2.633, 19.347], [9.286, 9.583, 16.624], [5.186, 8.947, 13.626], [8.356, 2.868, 15.71], [2.226, 6.734, 18.874], [2.231, 5.582, 21.221], [9.195, 0.438, 11.77], [3.21, 10.371, 14.814], [5.637, 3.114, 21.054], [5.715, 8.35, 21.124], [4.691, 4.03, 16.451], [2.236, 3.079, 21.066], [2.551, 1.552, 17.39], [0.074, 8.321, 16.764], [1.327, 7.212, 12.349], [7.918, 0.101, 18.979], [7.502, 5.528, 19.438], [6.57, 8.283, 14.259], [2.947, 3.198, 16.702]]}, "structure_after_r2SCAN": {"cell_angstrom": [10.5, 10.5, 30.0], "elements": "O O O O O Si O Si O O O O Si O Si O Si O Si O O O O Si O Si Si Si O Si O O O Si O Si Si O Si Si O O Si O O Si O Si O O O O O O O Si Si O O O O Si O O O O O O Si O O Si O O O O Hf O Hf Hf Hf Hf O O O O O O O Hf O O O O O O Hf O Hf Hf O O O O O O Hf O O O O Hf O Hf O O O Hf O Hf O O O O Hf O O O O O Hf Hf Hf O O Hf Hf O O Hf O Hf Hf Hf O La Mo O Mo O O O O O O O O Mo La O O O O O O O O Mo O O O Mo Mo", "tags": "11101000101010011001111111101001000111111101001000110011101000000100001011211122222121222121112122121111212211212121222222112212221211111211211211111111111111111111111111111", "positions_angstrom": [[4.036, 1.912, 9.987], [0.895, 8.302, 14.364], [5.956, 5.27, 11.31], [7.817, 4.798, 7.82], [0.312, 4.283, 11.952], [1.522, 1.25, 6.069], [5.402, 3.393, 7.563], [4.64, 0.647, 6.2], [7.094, 9.595, 11.705], [2.52, 8.545, 5.249], [4.044, 4.727, 9.582], [1.077, 5.396, 6.549], [4.246, 0.519, 9.182], [9.558, 6.74, 7.781], [8.636, 4.002, 6.663], [9.483, 0.99, 9.127], [2.556, 7.521, 11.352], [3.071, 0.876, 5.955], [10.462, 2.067, 8.422], [2.525, 7.763, 9.754], [2.764, 8.965, 12.105], [7.741, 6.533, 9.928], [8.057, 9.395, 13.977], [9.688, 4.776, 13.024], [8.934, 2.908, 10.807], [0.201, 7.543, 13.13], [8.565, 9.618, 12.431], [1.106, 8.886, 5.966], [9.984, 6.199, 13.695], [4.436, 5.568, 5.568], [0.708, 10.421, 5.506], [0.705, 2.916, 9.612], [4.964, 9.688, 5.566], [10.241, 6.297, 6.361], [1.336, 2.779, 5.463], [6.174, 0.248, 11.102], [4.394, 5.021, 11.126], [7.123, 1.192, 10.202], [4.065, 2.087, 11.616], [8.691, 1.362, 10.496], [3.648, 6.357, 11.647], [9.78, 5.084, 9.622], [2.011, 4.146, 6.096], [0.808, 0.068, 18.927], [1.316, 8.785, 7.593], [4.153, 4.334, 8.047], [2.773, 1.336, 12.25], [5.995, 3.208, 6.038], [0.04, 7.7, 5.583], [4.352, 5.691, 7.188], [0.662, 10.833, 13.648], [7.661, 3.995, 16.148], [7.597, 3.036, 5.932], [9.241, 5.176, 5.694], [2.836, 10.281, 9.031], [10.231, 3.841, 10.511], [7.34, 6.052, 11.451], [9.753, 3.099, 7.404], [7.221, 7.287, 12.501], [5.626, 4.54, 5.173], [3.855, 8.33, 7.488], [4.02, 8.399, 5.858], [4.667, 7.1, 5.122], [5.421, 1.825, 5.434], [1.115, 1.322, 7.614], [5.117, 10.03, 10.129], [2.792, 3.655, 7.449], [5.012, 0.698, 7.784], [2.661, 8.774, 8.51], [3.067, 4.83, 5.054], [4.044, 3.662, 11.953], [8.626, 5.834, 8.749], [9.614, 8.03, 20.685], [4.179, 0.013, 18.949], [2.55, 1.771, 24.531], [3.004, 2.77, 14.813], [4.266, 9.094, 20.391], [6.039, 5.309, 20.919], [7.799, 8.168, 24.104], [2.548, 5.582, 23.009], [0.799, 8.17, 24.107], [0.8, 2.918, 24.106], [7.8, 6.695, 22.716], [7.801, 7.769, 18.922], [0.798, 9.42, 22.522], [4.062, 6.323, 16.044], [0.8, 1.447, 22.716], [6.05, 7.024, 24.53], [0.8, 4.17, 22.524], [7.853, -0.131, 16.569], [9.547, 9.462, 24.478], [6.482, 6.281, 17.225], [0.806, 2.56, 18.885], [9.574, 3.592, 14.149], [9.548, 1.771, 24.53], [7.632, 1.433, 14.98], [4.3, 8.168, 24.107], [7.798, 1.446, 22.716], [5.923, 1.41, 19.116], [6.048, 5.582, 23.008], [2.356, 4.131, 17.077], [2.526, 0.045, 20.888], [4.568, 5.258, 18.814], [6.412, 6.158, 14.587], [2.549, 7.022, 24.532], [10.29, 6.616, 16.263], [6.048, 0.333, 23.006], [9.549, 7.022, 24.532], [6.173, 0.081, 20.66], [2.488, 8.089, 20.208], [4.297, 4.168, 22.525], [0.8, 9.19, 20.377], [7.798, 9.419, 22.52], [9.447, 6.51, 19.311], [4.297, 9.418, 22.523], [4.246, 2.573, 18.697], [2.546, 9.463, 24.48], [2.548, 0.333, 23.007], [0.799, 6.696, 22.717], [9.549, 0.334, 23.005], [6.049, 1.772, 24.531], [6.048, 4.214, 24.482], [6.076, 0.606, 17.126], [9.555, 2.813, 20.655], [7.799, 2.918, 24.107], [4.299, 1.446, 22.717], [2.221, 8.334, 16.712], [4.299, 6.695, 22.72], [7.797, 4.169, 22.523], [2.546, 4.213, 24.483], [7.756, 3.824, 20.456], [9.549, 5.583, 23.008], [7.847, 9.19, 20.372], [0.543, 5.327, 18.893], [9.484, 0.1, 20.817], [2.466, 1.343, 19.242], [4.257, 3.993, 20.386], [9.548, 4.212, 24.48], [4.638, 7.958, 18.602], [9.625, 1.415, 19.192], [6.049, 9.464, 24.48], [0.82, 3.993, 20.401], [6.131, 6.585, 19.319], [4.299, 2.918, 24.108], [10.79, 7.984, 18.392], [4.302, 9.513, 16.799], [2.238, 10.377, 13.262], [6.742, 8.678, 15.926], [5.535, 5.455, 16.073], [9.55, 5.315, 20.942], [5.373, 1.238, 12.136], [9.683, 8.477, 12.231], [8.326, 5.0, 12.174], [9.398, 1.811, 16.863], [7.738, 2.348, 18.948], [9.693, 9.484, 16.276], [5.127, 8.564, 13.812], [8.647, 2.754, 15.544], [2.575, 6.429, 18.463], [2.562, 5.282, 20.772], [9.16, 0.492, 11.792], [3.193, 10.332, 14.68], [5.934, 2.8, 20.629], [6.041, 8.055, 20.751], [5.115, 3.679, 16.246], [2.579, 2.776, 20.651], [2.789, 1.229, 17.062], [0.422, 8.181, 16.484], [1.179, 6.986, 11.958], [8.213, -0.167, 18.534], [7.839, 5.233, 19.049], [6.663, 8.007, 14.177], [3.343, 2.866, 16.471]]}, "run_times": ["melt and quench of 2 cells with the learned potential PET-MAD, 64 runs (173 atoms): 2,351 to 5,609 s each on 4 vCPUs (AMD EPYC, Intel Xeon).", "r²SCAN relaxation, 127 runs (173 atoms): 161 to 933 s each on 16 vCPUs (AMD EPYC, Intel Xeon).", "HSE06 single point, 4 runs (173 atoms): 524 to 1,061 s each on 16 vCPUs (AMD EPYC, Intel Xeon)."]}